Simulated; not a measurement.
{"formula": "Ca2Mg6Sn3", "space_group": "P-62m", "property": "plasma frequency and Fermi velocity", "method": {"name": "r²SCAN", "program": "The DFT code and BoltzTraP2 26.3.1", "known_error": "In our tests on 28 metals, its plasma frequencies missed the measured ones by 13% in the median and were mostly too high, most of all in the magnets Fe and FeSn, at 1.7 and 2.6 times the measured."}, "notes": ["BoltzTraP2 interpolated the bands from 80 irreducible k-points. The sums over the Fermi surface are at 300 K, without spin–orbit coupling. The plasma frequency is Drude's, unscreened. All electrons are taken to have one mean free path λ, which isn't calculated. Correlations that make electrons heavier are left out."], "structure": {"cell": {"a": 8.549, "c": 4.677}, "sites": [["Ca", "2c", "1/3", "2/3", 0], ["Mg", "3f", 0.2009, 0, 0], ["Mg", "3g", 0.7151, 0, 0.5], ["Sn", "3g", 0.3837, 0, 0.5]], "relaxed_in": "r²SCAN", "starting_structure": "a calculated one from the Alexandria database"}, "values": {"plasma_frequency_eV": 2.56, "rms_fermi_velocity_1e5_m_per_s": 4.98, "resistivity_times_mean_free_path_1e-16_ohm_m2": 39.8, "lowest_plasma_frequency_eV": 1.95, "highest_plasma_frequency_eV": 3.46, "resistivity_times_mean_free_path_along_best_axis_1e-16_ohm_m2": 23.4, "resistivity_times_mean_free_path_along_worst_axis_1e-16_ohm_m2": 61.2}, "ground_state": {"method": "r²SCAN", "program": "dft", "energy_above_hull_meV_per_atom": 108, "magnetic_order": "none"}, "notes_on_the_results": {"notes": ["The plasma frequency is 1.95 eV in the ab plane and 3.46 along c, with a root mean square of 2.56. On their own k-mesh, these sums have 0.27 states per eV and atom at the Fermi level.", "The resistivity times λ is 61.2 × 10⁻¹⁶ Ω m² in the ab plane and 23.4 along c, with a harmonic mean of 39.8."]}, "run_times": {"this_property": ["r²SCAN single point with band energies (11 atoms, 225 k-points, bands at 42 k-points): 44 s on 4 vCPUs (Intel Xeon).", "r²SCAN single point with band energies, 2 runs (11 atoms, 225 k-points): 13 s (bands at 320 k-points) and 26 s (bands at 80 k-points) on 16 vCPUs.", "BoltzTraP2, band interpolation and Boltzmann transport, 2 runs (11 atoms, 4 bands): 2 s (42 irreducible k-points) and 3 s (80 irreducible k-points) on 4 vCPUs (Intel Xeon).", "Together these used 14 vCPU-minutes."]}}